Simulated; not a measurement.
{"film": "amorphous In₂O₃", "defect": "one N in place of an O", "series": "N atoms in place of O in amorphous In₂O₃, from site to site", "method": "Plane-wave PAW DFT in our DFT code, at the one k-point (¼, ¼, ¼) and at the film's own fixed lattice. r²SCAN found the structures, with the middle of a smooth cutoff at 330 eV in the searches and then at 540 eV. HSE06, DD-PBE0 and HISS are single points at those structures, at 510 eV. DD-PBE0 has 1/ε∞ = 0.243 of exact exchange, by the film's calculated ε∞, and HISS is a double range-separated hybrid. An even number of electrons was relaxed without spin, and then tested for a lower magnetic state in r²SCAN, but not in the hybrids. \"HSE06, relaxed\" is no single point, but has each structure converged again in HSE06. At each charge DFT relaxed starting structures about the site. Where a first round of those gave a form of the wanted sort, with an even number of electrons, a learned potential proposed more. The lowest form of that sort was taken, which needn't be the lowest in the cell. Where hops were searched, it then settled, step by step, into any lower minimum that it reaches with its charge kept, either over less than 0.2 eV or, if that minimum is no hop away, by a way no higher than its lowest hop. The film wasn't annealed about it. At −1 it's the ion N³⁻ at the chosen O's site, or within 2.5 Å of it. At 0 that N has one hole, and at +1 it's bonded to a neighbouring O, wherever the two then lie. A lone N with two holes, or one that is bonded to several O, wasn't searched. A single hole counts as trapped if two atoms have at least 0.45 of its spin in r²SCAN, by Hirshfeld's moments. r²SCAN tends to spread a hole, and to distort the film too little about it. It may find none where a hybrid would, and the hybrids' single points may bind one too weakly. That, or a missed form, would make the correlation energy U too low. A formation energy has the Fermi level at the same method's conduction edge, counts N from ½N₂ and O from ½O₂ at rest, and has Kumagai and Oba's correction for a charge's images. A level (q/q′) is the Fermi level at which those charges' lowest forms tie. Unless they say otherwise, levels are counted from the same method's conduction edge in the perfect cell, with its atoms at rest, so a positive one is in the band. The valence edge is that cell's highest filled level, and a level under it means that the holes would rather be in the band. Two charges' forms may lie at different places, and what is calculated from both then includes the energy of that move. The edges are from a 2×2×2 mesh through Γ. Electrons that spread over more than a quarter of the atoms are the band's, and give no value. Atoms' charges and spins, lengths and harmonic wavenumbers are r²SCAN's, the last with all but the defect's own atoms held. A free energy adds the ideal gases, those atoms' modes and an O₂'s spin states, less the chosen O's three modes for each O of the film that those atoms include or replace, and no other change in the film's vibrations or edges. To see whether the glass itself had relaxed, each of r²SCAN's forms was undone and relaxed, which can miss a gain. A form one hop away wasn't, and may include one. It's the end of a hop that was recorded, and others may end lower. In, Ga and Zn count as bonded to O, F or N within 2.65, 2.35 and 2.5 Å, and to Cl within 0.35 more. Two anions are bonded within 2.1 Å, or 2.3 with Cl. A metal's count of O leaves out an added O₂. Its bond to O is broken or made if it passes that length by 0.15 Å on both sides. Coordinates are in Å from the middle of the defect's anions, or from the O that has most of a lone hole, as are a form's distances to the chosen site and to other forms. The film's change leaves out any atom that is added or taken out, with its bonds.", "film's_making": "The film is modelled by 7 cubic, periodic and stoichiometric cells of 180 atoms, with no surface and no hydrogen of their own. A learned potential cooled each from a melt, at 30 K/ps from 1,900 to 700 K, at no pressure. Most compositions were cooled more slowly, but those like this one then tend to crystallise. 5 more of this film's cells were dropped for beginning to crystallise. r²SCAN relaxed the cells to zero pressure, though a cube keeps a shear stress of about 1 GPa, and aged them: it put a vacancy (neutral, and +2) or a proton at each O, or a hydride beside each metal atom, relaxed, undid that and relaxed again, and kept any form that was over 0.04 eV lower with no O–O or metal–metal bond. A wider search can still find lower ones. A sputtered or ALD film isn't made so, and its structure may differ.", "known_errors": "At 30 sites of ten such defects in three compositions, r²SCAN's search was repeated with up to twice the starts and other random shakes. Of their 55 forms, 51 kept their energy within 0.05 eV. The other four differed by 0.3 to 0.5 eV (20 to 35% of r²SCAN's mean gap), two each way, so a search can miss a lower form. In cells four times as large, relaxed again in r²SCAN at the lower cutoff and with no new search, 55 formation energies moved by 0.13 eV, and 39 levels by 0.12 (root mean squares; both about 9% of that gap). Those of charged added O, of two holes and of two trapped electrons moved by up to 0.5. At the same structures, 16 r²SCAN levels differed in VASP by 0.04 eV, and 47 formation energies by 0.08 (root mean squares; 3 and 6% of that gap). From each method's conduction edge, 27 two-electron levels of added O, and of N, F or Cl in an O's place, lay on average 0.60 eV higher in r²SCAN than in the RPA with G₀W₀'s edge, and 0.42 higher in HSE06 (20 and 14% of G₀W₀'s gap). DD-PBE0's and HISS's differed from the RPA's by 2 and 4% of it (root mean squares).", "lab_check": "No energy or level of this defect in an amorphous film was compared with a measurement, so those and their trends with composition are unchecked. In crystals, the enthalpies of making Zn₃N₂, GaN and InN from their metals' oxides and N₂, with O₂ given off, were compared with measured ones, at 298 K and with r²SCAN's harmonic modes. HSE06's were 8% too low (0.39 eV for each N; a root mean square), which misses our bar of 0.2 eV, DD-PBE0's 8%, r²SCAN's 6% and HISS's 3%. HSE06's changes between metals were off by 22% of the measured changes, within our bar of 50%. In crystalline ZnO, the (0/−1) level's depth under the conduction edge was compared with a measured optical threshold. HSE06's was 45% too shallow (0.95 eV), which misses our bar of 0.3 eV, r²SCAN's 72%, DD-PBE0's 30% and HISS's 27%, though a threshold can overstate a level's depth. There HSE06 puts most of the neutral form's hole on N, as is observed. The level's change between oxides is unchecked. HSE06's gap of amorphous InGaZnO₄ is 21% under measured ones, and DD-PBE0's and HISS's are 8 to 9% over.", "cell": {"atoms": "In72 O108", "side_Å": 13.46, "film's_density_g/cm³": 6.77}, "site": "cell 3, site 153 (In4), an O that was chosen at random, apart from its cell's others", "that_O_in_the_perfect_film": {"its_metals_(and_how_many_O_each_has)": "In at 2.10 Å (6 O), In at 2.18 Å (5 O), In at 2.21 Å (6 O), In at 2.22 Å (6 O)", "Bader_charge_e": -1.28, "electron's_potential_energy_over_the_mean_at_O_eV": -0.24, "atoms_within_3.5_Å_of_it_xyz": "O 0.00 0.00 0.00; In 0.37 2.07 -0.13; In 1.44 -0.56 1.53; In -2.14 0.01 0.56; In -0.03 -1.11 -1.92; O -2.05 -1.44 -1.17; O 0.90 1.30 2.29; O 1.88 0.18 -2.06; O -1.65 2.04 1.06; O -1.87 -1.69 1.66; O 1.10 -2.77 -1.28; O 3.07 -1.01 0.26; O -0.37 2.52 -2.13; O 0.99 -2.56 1.89; O -3.04 1.09 -1.12; O 2.52 2.37 -0.26"}, "cell's_gap_eV": {"r²SCAN": 0.95, "HSE06": 1.92, "DD-PBE0": 2.54, "HISS": 2.86, "HSE06, relaxed": 2.01}, "calculated_static_permittivity_in_the_correction": 15.9, "charges": [{"charge": "+1", "starting_structures": "33", "it_is": "N bonded to an O", "bonds": ["O–N at 1.533 Å"], "its_anions": [{"atom": "O", "its_metals_(and_how_many_O_each_has)": "In at 2.32 Å (6 O), In at 2.33 Å (6 O), In at 2.41 Å (6 O), In at 2.57 Å (5 O)", "Bader_charge_e": -0.91}, {"atom": "N", "its_metals_(and_how_many_O_each_has)": "In at 2.13 Å (5 O), In at 2.19 Å (5 O), In at 2.23 Å (4 O)", "Bader_charge_e": -0.88}], "from_the_chosen_site_Å": 1.74, "film's_change": {"furthest_move": "O by 0.37 Å", "bonds_made": "1 In–O"}, "atoms_within_3.5_Å_xyz": "O 0.53 0.05 -0.55; N -0.53 -0.05 0.55; In -1.49 -1.51 -0.77; In -0.95 1.98 1.05; In 0.26 -0.70 2.52; In -0.21 1.41 -2.29; In 1.67 -2.08 -0.48; O 1.96 -1.34 1.45; O 1.30 2.31 0.95; In 2.58 1.12 -0.46; O -1.83 -0.04 -2.33; O -0.16 -3.04 -0.13; O -1.68 2.41 -1.01; O 0.97 -2.15 -2.47", "its_own_atoms'_wavenumbers_cm⁻¹": [751, 588, 520, 364, 340, 267], "highest_filled_Kohn–Sham_level,_where_it's_over_the_valence_edge_and_lies_at_the_defect,_from_the_conduction_edge_eV": {"HISS": -2.63, "HSE06, relaxed": -1.78}, "formation_energy_eV": {"r²SCAN": 4.46, "HSE06": 4.51, "DD-PBE0": 4.79, "HISS": 5.17, "HSE06, relaxed": 4.54}, "of_which_the_images'_correction_in_r²SCAN_eV": 0.1, "to_add_for_a_free_energy_eV": {"against": "1 bar of N₂ and 0.2 bar of O₂"}}, {"charge": "0", "starting_structures": "7, of which 1 shared their charge with a band, or had no bond to hold it", "its_anions": [{"atom": "N", "its_metals_(and_how_many_O_each_has)": "In at 2.09 Å (5 O), In at 2.15 Å (5 O), In at 2.16 Å (4 O)", "Bader_charge_e": -1.08, "spin": 0.78}], "atoms_with_at_least_0.1_of_the_hole's_spin": [{"atom": "N", "its_metals_(and_how_many_O_each_has)": "In at 2.09 Å (5 O), In at 2.15 Å (5 O), In at 2.16 Å (4 O)", "Bader_charge_e": -1.08, "spin": 0.78, "is_the_defect's_own_atom": true}, {"atom": "O", "its_metals_(and_how_many_O_each_has)": "In at 2.16 Å (6 O), In at 2.20 Å (6 O), In at 2.29 Å (6 O), In at 2.36 Å (5 O)", "Bader_charge_e": -1.27, "spin": 0.1, "from_the_first_Å": 2.64, "is_the_defect's_own_atom": false}], "from_the_chosen_site_Å": 0.2, "film's_change": {"furthest_move": "In by 1.15 Å", "move_over_0.5_Å": "1 In and 1 O", "bonds_broken": "3 In–O", "bonds_made": "3 In–O"}, "atoms_within_3.5_Å_xyz": "N 0.00 0.00 0.00; In 0.15 2.08 0.02; In -0.22 -1.05 -1.86; In 1.24 -0.53 1.68; O 1.77 0.21 -1.95; O -1.85 -1.55 1.62; O 0.75 1.37 2.46; O -1.85 2.06 1.28; O 2.92 -1.06 0.42; O 0.93 -2.77 -1.25; In -2.82 0.23 1.70; O -2.23 -1.87 -1.58; O 0.85 -2.57 2.00; O -0.51 2.62 -2.05; O 2.37 2.44 -0.16; O -3.14 0.97 -0.96", "formation_energy_eV": {"r²SCAN": 4.63, "HSE06": 4.68, "DD-PBE0": 4.69, "HISS": 4.81, "HSE06, relaxed": 4.69}}, {"charge": "−1", "starting_structures": "25", "it_is": "a nitride ion", "its_anions": [{"atom": "N", "its_metals_(and_how_many_O_each_has)": "In at 2.09 Å (4 O), In at 2.14 Å (5 O), In at 2.15 Å (4 O), In at 2.16 Å (4 O)", "Bader_charge_e": -1.49}], "from_the_chosen_site_Å": 0.14, "film's_change": {"furthest_move": "O by 0.59 Å", "move_over_0.5_Å": "1 O", "bonds_broken": "1 In–O", "bonds_made": "1 In–O"}, "atoms_within_3.5_Å_xyz": "N 0.00 0.00 0.00; In 0.48 2.03 -0.15; In 0.08 -1.04 -1.87; In 1.48 -0.55 1.45; In -2.03 0.05 0.74; O 1.02 1.27 2.41; O -1.63 2.11 1.17; O 2.07 0.18 -2.08; O -1.81 -1.76 1.67; O -1.96 -1.86 -1.51; O -2.87 0.99 -1.07; O 1.21 -2.78 -1.29; O -0.24 2.58 -2.15; O 3.21 -1.04 0.29; O 1.10 -2.57 1.91", "its_own_atoms'_wavenumbers_cm⁻¹": [607, 565, 537], "highest_filled_Kohn–Sham_level,_where_it's_over_the_valence_edge_and_lies_at_the_defect,_from_the_conduction_edge_eV": {"r²SCAN": -0.51, "HSE06": -1.36, "DD-PBE0": -1.97, "HISS": -2.16, "HSE06, relaxed": -1.46}, "formation_energy_eV": {"r²SCAN": 4.57, "HSE06": 4.32, "DD-PBE0": 4.06, "HISS": 4.1, "HSE06, relaxed": 4.28}, "of_which_the_images'_correction_in_r²SCAN_eV": 0.09, "to_add_for_a_free_energy_eV": {"against": "1 bar of N₂ and 0.2 bar of O₂", "100 °C": -0.05}}], "between_the_charges'_forms_in_r²SCAN_Å": {"+1 and 0": 1.5, "+1 and −1": 1.8, "0 and −1": 0.3}, "levels_from_the_conduction_edge_eV": {"(+1/−1)": {"r²SCAN": 0.06, "HSE06": -0.1, "DD-PBE0": -0.37, "HISS": -0.53, "HSE06, relaxed": -0.13}, "(+1/0)": {"r²SCAN": 0.17, "HSE06": 0.18, "DD-PBE0": -0.1, "HISS": -0.36, "HSE06, relaxed": 0.15}, "(0/−1)": {"r²SCAN": -0.06, "HSE06": -0.37, "DD-PBE0": -0.63, "HISS": -0.7, "HSE06, relaxed": -0.41}}, "those_levels_over_the_valence_edge_eV": {"(+1/−1)": {"r²SCAN": 1.01, "HSE06": 1.82, "DD-PBE0": 2.17, "HISS": 2.32, "HSE06, relaxed": 1.88}, "(+1/0)": {"r²SCAN": 1.12, "HSE06": 2.09, "DD-PBE0": 2.43, "HISS": 2.5, "HSE06, relaxed": 2.16}, "(0/−1)": {"r²SCAN": 0.89, "HSE06": 1.55, "DD-PBE0": 1.9, "HISS": 2.15, "HSE06, relaxed": 1.6}}, "correlation_energy_U,_the_second_electron's_level_less_the_first's_eV": {"r²SCAN": -0.23, "HSE06": -0.54, "DD-PBE0": -0.53, "HISS": -0.34, "HSE06, relaxed": -0.56}, "stablest_of_these_charges_at_the_conduction_edge,_before_any_hop": {"r²SCAN": "+1", "HSE06": "−1", "DD-PBE0": "−1", "HISS": "−1", "HSE06, relaxed": "−1"}, "those_methods_agree_on_it": false, "formation_energy_of_this_site's_bare_vacancy,_before_any_settling_elsewhere,_by_charge_eV": {"+2": {"r²SCAN": 1.63, "HSE06": 1.75, "DD-PBE0": 2.31, "HISS": 2.91, "HSE06, relaxed": 1.83}}, "energy_of_filling_it_from_½N₂,_with_electrons_at_the_conduction_edge_eV": {"from charge +2 to −1": {"r²SCAN": 2.95, "HSE06": 2.56, "DD-PBE0": 1.74, "HISS": 1.19, "HSE06, relaxed": 2.45}}, "note_on_the_runs": "A run of rough relaxations has up to four, with the time of all and the steps of the longest.", "run_times": ["rough r²SCAN relaxations of a search, in our DFT code, 26 runs (180 atoms): 106 to 1,835 s each on 4 vCPUs (AMD EPYC, Intel Xeon).", "relaxations with a learned potential, and not DFT, 2 runs (180 atoms): 7 to 8 s each on one shared H100.", "r²SCAN relaxation and single point, in our DFT code, 3 runs (180 atoms): 380 to 768 s each on 8 vCPUs (Intel Xeon).", "single points in HSE06, DD-PBE0, HISS, with the search for lower states, in our DFT code, 3 runs (180 atoms): 48 to 94 s each on one H100.", "HSE06 relaxation and single point, in our DFT code, 3 runs (180 atoms): 26 to 49 s each on one H100.", "r²SCAN force constants by finite differences, in our DFT code, 3 runs (180 atoms): 343 to 740 s each on 8 vCPUs (AMD EPYC, Intel Xeon).", "the molecule N₂ in each method, with its modes, in our DFT code (2 atoms): 178 s on 8 vCPUs (Intel Xeon).", "the molecule O₂ in each method, in our DFT code (2 atoms): 53 s on one H200.", "rough r²SCAN relaxations of a search, in our DFT code (180 atoms): 66 s on 8 vCPUs (AMD EPYC).", "r²SCAN relaxation and single point, in our DFT code (180 atoms): 14 s on one H200.", "single points in HSE06, DD-PBE0, HISS, with the search for lower states, in our DFT code (180 atoms): 48 s on one H200.", "HSE06 relaxation and single point, in our DFT code (180 atoms): 25 s on one H200.", "single points in r²SCAN, HSE06, DD-PBE0, HISS, with the search for lower states, in our DFT code (180 atoms): 130 s on one H200.", "single points in HSE06, with the search for lower states, in our DFT code (180 atoms): 45 s on one H200."]}